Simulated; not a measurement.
{"formula": "VNi6Cu", "space_group": "P-6m2", "property": "electric field gradients and quadrupole couplings", "method": {"name": "r²SCAN", "program": "our DFT code", "known_error": "In our tests on 74 crystals, none a known magnet or with a U, 83 quadrupole couplings lay typically 10% from the measured ones, but small ones can be far off, and in four salts with nearly degenerate d orbitals Fe's Mössbauer splittings were mostly 1.6 to 3 times too large."}, "notes": ["The gradients are for atoms at rest. Vzz is the tensor's principal value of largest size. A coupling is the size of eQVzz/h, for the isotope's tabulated quadrupole moment Q (Stone, IAEA, INDC(NDS)-0833, 2021). A site's number counts its element's sites in the structure's order."], "caution": "Some of these results are doubtful; see the notes after them.", "values": {"sites": {"V": {"Vzz_1e21_V_per_m2": -0.73, "asymmetry": 0.07, "isotope": "51V", "quadrupole_coupling_size_MHz": 0.918, "highest_NQR_line_MHz": 0.197}, "Ni1": {"Vzz_1e21_V_per_m2": 4.16, "asymmetry": 0.21, "isotope": "61Ni", "quadrupole_coupling_size_MHz": 16.3, "highest_NQR_line_MHz": 8.21}, "Ni2": {"Vzz_1e21_V_per_m2": -3.34, "asymmetry": 0.68, "isotope": "61Ni", "quadrupole_coupling_size_MHz": 13.1, "highest_NQR_line_MHz": 7.02}, "Cu": {"Vzz_1e21_V_per_m2": 0.71, "asymmetry": 0.15, "Vzz_axis": "along c", "isotope": "63Cu", "quadrupole_coupling_size_MHz": 3.76, "highest_NQR_line_MHz": 1.89}}}, "structure": {"cell": {"a": 4.987, "c": 4}, "sites": [["V", "1a", 0, 0, 0], ["Ni", "3j", 0.5004, 0.4996, 0], ["Ni", "3k", 0.8319, 0.1681, 0.5], ["Cu", "1d", "1/3", "2/3", 0.5]], "relaxed_in": "r²SCAN", "starting_structure": "a calculated one from the Alexandria database"}, "ground_state": {"method": "r²SCAN", "program": "our DFT code", "energy_above_hull_meV_per_atom": 67, "magnetic_order": "antiferromagnetic", "kind_of_order_is_decided_in_this_method": false}, "notes_on_the_results": {"notes": ["By Löwdin's projections, Cu's d orbitals hold 9.74 electrons, and dxy + dx²−y² − (dxz + dyz)/2 − dz² is +0.02, with z along the axis of Vzz. These counts move charge from anions to cations, so they compare only between sites with like neighbours, and to about 0.03 electron. A positive imbalance makes Vzz more positive, but uneven p orbitals, which aren't counted, often outweigh it.", "The gradient at Ni1 and Ni2 is less sure than the known error says. In our repeats of gradients over 0.3 × 10²¹ V/m² that passed our other checks, our DFT code's and VASP's sizes differed by over a quarter at 17 of 48 sites of Ni and 12 of 44 of Ir, against 4% of all others.", "At V, Ni1 and Ni2, a coarser mesh of k-points may change the gradient by up to a quarter, or by 0.04 × 10²¹ V/m² where it is small.", "The gradients are those of the magnetic state, whose order, uneven filling of the orbitals or slight distortion can give a site a gradient or an asymmetry that the structure's symmetry forbids. Where it makes a site's atoms differ, the largest is given. Vzz runs from +3.84 to +4.16 at Ni1. An NQR line leaves out the hyperfine field of that order, which would split it.", "The remaining notes are on the crystal's structure and ground state.", "The magnetic order is undecided, since the lowest states are too close to rank with confidence. DFT often gives a metal weak moments that the real one lacks, so this one's may not be real."]}, "run_times": {"this_property": ["Our DFT code, r²SCAN single point with electric field gradients, 2 runs (16 atoms, spin-polarised): 90 s (504 k-points) and 3.1 min (1,080 k-points) on 16 vCPUs (AMD EPYC).", "Our DFT code, r²SCAN single point (16 atoms, 600 k-points, spin-polarised): 5.3 min on 16 vCPUs (Intel Xeon).", "Together these used 2.6 vCPU-hours."]}}